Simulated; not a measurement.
{"formula": "Al7BN8", "space_group": "Cm", "property": "point defect", "of": {"defect": "Al on B's site"}, "method": {"name": "DD-RSH-CAM supercell at one k-point, with the atoms relaxed from where r²SCAN left them after a search in PBEsol, and corrected for its size, with r²SCAN's changes of energy in a larger supercell of 240 atoms", "program": "VASP 6.6.1, with our DFT code for the band gap and the permittivities, and pydefect 0.10.1 for the correction", "known_error": "This sort of defect wasn't checked systematically, but donors' levels deeper than 0.1 eV were 0.4 eV from measured ones on average, and anion vacancies' 0.2 eV; those tests had no larger supercell and no relaxation in the hybrid."}, "notes": ["Charges from +2 to −2 were calculated, in a supercell of 96 atoms whose images lie 9.8 Å apart. There, at one mean-value k-point, away from Γ, VASP relaxed 22 defect structures with PBEsol, and then, with r²SCAN, the best at each charge that the defect held. A relaxation stops, often at its first step in the second functional, once it is predicted to gain under 4 meV more in the first or 8 meV in the second, and that gain is counted. One that runs out of steps may have up to 50 meV left. The size correction (after Kumagai and Oba) uses a static permittivity of 8.9 to 9.6 by axis.", "An electron that might trap itself beside it wasn't sought. This Al has its usual valence at a charge of 0, so at −2 the last electrons may be trapped on the host's atoms beside it. Only the nearest neighbours are listed, so longer bonds may be left out.", "The remaining notes are on the crystal's structure and ground state.", "The gap in r²SCAN is typically 20 to 30% too narrow, by our tests."], "caution": "Some of these results are doubtful; see the notes after them.", "values": {"host_band_gap_eV": 5.96, "stable_charges": null, "transition_levels": [{"charges": "0/-2", "above_valence_band_eV": null, "below_conduction_band_eV": null}]}, "structure": {"cell": {"a": 9.765, "b": 6.091, "c": 7.182, "beta": 132.7}, "sites": [["Al", "2a", 0, 0, 0], ["Al", "2a", 0.0951, 0, 0.6771], ["Al", "2a", 0.5158, 0, 0.004], ["Al", "4b", 0.2637, 0.2519, 0.5113], ["Al", "4b", 0.3422, 0.2446, 0.1726], ["B", "2a", 0.5887, 0, 0.6741], ["N", "2a", 0.3235, 0, 0.0039], ["N", "2a", 0.4203, 0, 0.6709], ["N", "2a", 0.7938, 0, 0.9766], ["N", "2a", 0.9055, 0, 0.6749], ["N", "4b", 0.0727, 0.2707, 0.5221], ["N", "4b", 0.1504, 0.2458, 0.1743]], "relaxed_in": "r²SCAN", "starting_structure": "an ordered model of a disordered alloy, made by putting other elements into a structure from the Materials Project or the Crystallography Open Database and relaxing it with the learned potential PET-OMat"}, "ground_state": {"method": "r²SCAN", "program": "our DFT code", "energy_above_hull_meV_per_atom": 136, "magnetic_order": "none"}, "notes_on_the_results": {"notes": ["VASP then relaxed the perfect cell and four of the defect's structures in DD-RSH-CAM, on the same lattice. The perfect cell's atoms moved by up to 0.01 Å, which gained 0.01 eV, and the defect's structures were given the same moves beforehand. The valence-band top is the perfect cell's highest level, moved by r²SCAN's step from its k-point to the true top. The gap of 5.96 eV is DD-RSH-CAM's by our DFT code on r²SCAN's structure, plus the 0.01 eV by which relaxing widened it at the cell's k-point. DD-RSH-CAM's share of exact exchange falls from 100% at short range to 23% at long range, which is the inverse of the crystal's electronic permittivity, and is half way between at 0.3 Å.", "The study in r²SCAN has these doubts. At a charge of −2, but for the move of the conduction-band bottom to HSE06's, electrons are bound hardly more deeply than in the perfect crystal, if at all, and may lie on the host. So that charge isn't counted. Whether a charge more negative than 0 is stable isn't known, since that turns on an energy that this method can't give. The hybrid started only from its structures, so a level beside a charge of −2 isn't settled here either.", "With r²SCAN, VASP also relaxed the states that are stable or nearly so in a larger supercell, of 240 atoms whose images lie 14.4 Å apart, and corrected them likewise. That changed their energies by −0.02 eV at 0, +0.29 eV at −1 and +0.18 eV at −2. DD-RSH-CAM wasn't run in that cell, and its energies at those charges are given the same changes.", "As the Fermi level rises through the gap, the defect's charge seems to go from 0 to −2. (0/−2) isn't settled, and came out 5.46 eV above the valence-band top and 0.51 eV below the conduction-band bottom. It takes more than one electron at once (negative U), and there the charge −1 lies 0.36 eV higher. No positive state was found to be stable in the gap.", "Counting from the valence-band top, the study from r²SCAN's energies, in HSE06's gap of 5.1 eV, has (0/−2) at 4.98 eV. That puts (0/−2) 0.10 eV below HSE06's conduction-band bottom. Not all of that study's levels are settled.", "At a charge of 0, it has 4 N at 1.91 Å, where B had 4 N at 1.63 to 1.71 Å. At a charge of −2, it has 4 N at 1.91 Å, where B had 4 N at 1.63 to 1.71 Å.", "The defect's own relaxation in DD-RSH-CAM gained 0.03 eV at +2, 0.01 eV at 0, 0.03 eV at −1 and 0.03 eV at −2.", "The following capture's numbers are only for information, and aren't settled, since one of its two states isn't counted as stable. At a charge of −2 the defect can capture a hole from the valence-band top, which frees 5.09 eV. The atoms then move, by 1.4 amu^½ Å in mass-weighted distance, and give 1.06 eV to phonons, so the emission peaks at 4.04 eV. Of that relaxation, 0.10 eV is the correction for the cell's size, mostly for the ions' polarisation beyond it. The motion and its forces are only those within the cell. By the forces that set off that motion, the phonons' mean energy is 88 meV, and so the Huang–Rhys factor is 12. That makes the band 0.72 eV wide at half its height in the cold, and 0.74 eV at 300 K. The two states' parabolas cross 3.9 eV up, which is the classical barrier to capture without light. Any error in DD-RSH-CAM's gap passes into these energies. This capture is at the level (−1/−2), 5.09 eV above the valence-band top and 0.87 eV below the conduction-band bottom. That isn't among the levels above, since the state at a charge of −1 misses being stable by 0.36 eV where it comes nearest. In that state, with one unpaired electron and 71% of the atoms' spin on three N and three B, it has 4 N at 1.91 Å, where B had 4 N at 1.63 to 1.71 Å."]}, "run_times": {"this_property": ["Our DFT code, r²SCAN DFPT permittivity and Born charges with their ground state (16 atoms, 4×4×4 k-mesh, further k-points of its own for the field's response): 8 s on 16 vCPUs (AMD EPYC).", "Our DFT code, RPA@r²SCAN dielectric matrix at one q-point with its ground state (16 atoms, 4 k-points, 655 empty bands, 150 eV screening cutoff): 11 s on 16 vCPUs (AMD EPYC).", "Our DFT code, DD-RSH-CAM single point (16 atoms, 32 k-points): 24 s on 16 vCPUs (AMD EPYC).", "Our DFT code, r²SCAN single point (16 atoms, 4×4×4 k-mesh): 10 s on 4 vCPUs (AMD EPYC).", "Our DFT code, HSE06 single point (16 atoms, 32 k-points): 18 s on 16 vCPUs (AMD EPYC).", "Our DFT code, r²SCAN single point with band energies (16 atoms, 108 k-points, bands at 4 k-points): 11 s on 4 vCPUs (AMD EPYC).", "Our DFT code, r²SCAN DFPT Γ-point phonons, permittivity and Born charges with their ground state (16 atoms, 4×4×4 k-mesh, further k-points of its own for the field's response): 24 s on 16 vCPUs (AMD EPYC).", "pydefect, finite-size charge corrections, 35 runs: 2 to 4 s each on 4 vCPUs, summing to 77 s.", "Its runs, timed or not, include those on the perfect crystal, and the semilocal search for the defect's structures."]}}